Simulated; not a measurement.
{"material": "amorphous SiO₂/largely crystalline HfO₂ with an oxide layer of 75% Zr and 25% Pm", "family": "dipole layers between amorphous silica and largely crystalline hafnia", "design": {"dopant": "Zr", "codopant": "Pm", "share": 25}, "added_cations_1e14_per_cm2": {"Pm": 1.81, "Zr": 5.44}, "method": "Learned potentials made this structure. NEP89 quenched the two films, and PET-MAD relaxed them, and then, with every mass set to 25 u, melted the middle of the stack at 5000 K, held it at 3200 K for 4.5 ps, cooled it to 1400 K in 9 ps and then to 100 K, and relaxed it. r²SCAN in our DFT code at 500 eV (PAW, Γ point, dipole correction) then relaxed it for up to 12 steps, towards 0.12 eV/Å. Atoms tagged 0 stayed where the potentials put them, and those tagged 2 moved as one body. The undoped stacks' and crystalline oxides' values were calculated beforehand in our DFT code, with the same PAW files. A threshold shift is the vacuum step of a blank, which is the same stack with a layer of HfO₂, less this stack's. The learned potential is poor for open 4f shells, so it melted La in place of Pm, and only the DFT relaxation tells the two apart. There Pm is trivalent, with its 4f electrons held in the core, so their levels are left out of the gap.", "check_against_measurements": "This method missed its check: for six elements, differences between mean shifts were 0.32 V off, where 0.25 was allowed and predicting no change gives 0.44. That supports a large change's direction, and not its size. The other quantities are unchecked. No measured shift was compared for Pm. No measured shift was compared for Zr.", "limits": "There is no silicon channel, gate metal or fixed charge, and the layer was put at the interface by hand. The potentials have no explicit long-range electrostatics. PET-MAD's energies favour large dipoles more than r²SCAN's do, so it probably exaggerates differences between layers. The slab's free faces can set its gap. The melt's height is fixed by an assumed volume for each oxide, which the added thickness mostly repeats.", "note": "This is one small glass. Its step scatters from glass to glass by 0.6 to 1.2 V, depending on the layer, so only the mean of many is a prediction. A state's shares are as our DFT code divides it among the atoms, and another division would give other shares.", "caution": "Some of these results are doubtful; see the notes after them.", "zero_of_the_shifts": "The blank only adds HfO₂ to HfO₂, which should shift nothing, yet its vacuum step lies 0.26 ± 0.05 V from that of the stack with no layer, for an unknown cause. So the zero of these shifts is unsure by about that much, and those from the blank were mostly more negative than the measured ones. This layer's mean shift is negative from the blank and positive from the stack with no layer, so the calculation doesn't show which way it moves a threshold.", "threshold_shift_of_all_cells_V": {"mean": -0.224, "standard_error": 0.069, "cells": 126, "mean_from_the_stack_with_no_layer": 0.037}, "r2SCAN": {"vacuum_step_hafnia_less_silica_eV": -0.649, "slab_gap_eV": 4.302, "highest_filled_state_shares": {"Si": 0.0, "O": 0.94, "Hf": 0.05, "Zr": 0.0, "Pm": 0.01}, "lowest_empty_state_shares": {"Si": 0.02, "O": 0.4, "Hf": 0.1, "Zr": 0.45, "Pm": 0.03}, "threshold_shift_V": -0.724, "largest_force_left_eV_per_angstrom": 0.323, "dopants": {"Pm": {"effective_coordination_number": 4.99, "oxygen_bond_angstrom": 2.332, "share_of_its_oxygens_on_Si": 0.36, "share_of_its_oxygens_on_Hf": 0.45}, "Zr": {"effective_coordination_number": 5.19, "oxygen_bond_angstrom": 2.052, "share_of_its_oxygens_on_Si": 0.38, "share_of_its_oxygens_on_Hf": 0.54}}, "Si_O_Si_bridges": 42, "oxygens_on_one_Si": 12, "O_O_bonds": 0}, "structure_from_the_learned_potentials": {"cell_angstrom": [10.5, 10.5, 29.0], "elements": "Si Si Si O Si O Si O O O O Si Si Si Si O O Si O Si Si O O Si O Si O O Si O O Si O Si O Si Si O Si Si Si O O O O O O O O Si O O O O Si O O O O O O O O O O O O O O O O O O Hf Hf O O O O O O O O O Hf O O O O O O O O Hf O O O Hf O Hf O O Hf O Hf Hf Hf O O O Hf O O Hf Hf O O Hf O O Hf Hf O O O Hf Hf O O Hf Hf O Hf O O O O Hf Hf O O Hf O O Zr O O O O O O O O O O O Pm Zr O O Zr Zr O Pm Zr Zr O", "tags": "10111100011101110101110110100110100001000111000001010100100100000101011121111211211122212221211122121122112222222211222211212111121121211212122111111111111111111111111", "positions_angstrom": [[2.974, 7.457, 11.106], [4.583, 10.281, 6.13], [5.987, 7.236, 11.295], [8.923, 10.106, 12.206], [8.572, 8.567, 11.741], [8.308, 3.921, 10.095], [7.96, 3.932, 8.516], [3.571, 0.845, 5.372], [2.392, 4.998, 7.634], [3.151, 3.516, 10.938], [6.004, 6.735, 9.76], [8.1, 6.063, 13.242], [2.43, 1.911, 5.889], [4.777, 1.216, 13.248], [4.575, 2.767, 10.645], [4.605, 1.395, 11.594], [4.439, 0.126, 7.733], [0.461, 3.65, 15.144], [9.932, 1.533, 7.389], [9.249, 3.77, 11.396], [9.581, 0.796, 11.242], [4.478, 7.554, 11.73], [4.771, 2.489, 8.911], [1.69, 10.142, 10.212], [5.687, 3.737, 11.308], [3.667, 1.329, 8.535], [3.147, 6.567, 9.731], [2.744, 3.464, 5.461], [8.448, 7.494, 6.687], [2.487, 8.778, 16.174], [2.793, 0.692, 9.719], [3.612, 7.319, 6.418], [9.487, 2.962, 15.007], [7.721, 10.218, 5.949], [0.664, 5.128, 5.769], [2.115, 6.365, 8.466], [6.062, 6.389, 8.156], [0.25, 4.172, 11.077], [2.249, 4.91, 6.01], [8.604, 1.15, 8.242], [9.87, 1.815, 5.785], [8.311, 5.934, 14.861], [0.797, 9.362, 9.08], [9.505, 8.171, 10.514], [9.361, 3.34, 5.448], [0.924, 1.578, 5.32], [7.606, 2.42, 8.057], [9.434, 7.773, 7.965], [8.337, 8.736, 5.647], [10.392, 8.011, 9.186], [4.711, 6.505, 7.296], [5.414, 8.874, 16.308], [7.852, 10.403, 7.562], [9.227, 2.204, 11.952], [9.651, 4.77, 6.191], [9.295, 4.494, 7.764], [0.705, 6.61, 9.205], [6.132, 10.405, 5.604], [3.072, 6.178, 5.361], [8.648, 4.7, 12.593], [4.128, 8.732, 5.831], [7.008, 7.414, 7.381], [8.808, 6.131, 5.857], [6.715, 4.896, 8.146], [2.352, 7.602, 7.427], [6.334, 4.288, 14.777], [8.712, 0.802, 5.206], [2.486, 8.984, 10.981], [2.51, 1.845, 7.516], [8.918, 0.774, 9.775], [6.567, 6.218, 12.535], [1.857, 6.701, 11.986], [8.685, 1.687, 23.721], [1.055, 8.855, 17.631], [0.666, 1.655, 18.522], [2.035, 8.731, 19.506], [4.517, 8.68, 20.112], [8.655, 3.438, 21.767], [4.171, 2.655, 13.868], [1.822, 6.814, 17.869], [1.001, 8.673, 23.794], [4.609, 6.911, 18.249], [8.019, 8.953, 15.475], [4.575, 10.331, 18.189], [4.81, 5.175, 22.251], [8.689, 8.679, 23.73], [8.652, 10.426, 21.775], [0.459, 4.916, 16.217], [5.93, 3.428, 21.954], [3.44, 1.679, 23.733], [8.658, 6.937, 21.765], [4.574, 1.674, 20.011], [0.685, 6.931, 21.965], [3.327, 3.4, 19.665], [7.259, 5.282, 19.976], [4.557, 5.131, 20.128], [3.441, 8.67, 23.721], [7.399, 6.928, 23.347], [2.012, 1.679, 19.998], [10.065, 5.183, 22.252], [7.261, 8.626, 19.871], [7.184, 7.044, 17.817], [7.394, 3.433, 23.347], [3.406, 6.908, 21.773], [8.489, 7.012, 19.688], [3.199, 10.447, 19.671], [10.065, 8.678, 22.264], [3.4, 10.432, 21.776], [3.401, 3.419, 21.767], [3.439, 5.166, 23.727], [10.066, 1.68, 22.259], [0.999, 1.681, 23.789], [0.996, 5.181, 23.785], [7.397, 10.43, 23.355], [3.112, 6.957, 19.609], [10.027, 10.41, 18.079], [0.678, 3.43, 21.968], [2.15, 10.426, 23.364], [6.25, 8.676, 23.779], [0.679, 10.428, 21.981], [8.567, 10.329, 19.594], [8.504, 3.534, 19.627], [6.244, 5.179, 23.776], [2.068, 5.138, 19.778], [8.686, 5.187, 23.718], [8.707, 7.371, 16.266], [5.836, 8.659, 18.339], [8.864, 7.453, 12.882], [9.796, 1.618, 20.107], [2.149, 6.922, 23.358], [3.978, 10.075, 15.979], [2.047, 0.236, 17.829], [4.809, 1.68, 22.257], [9.754, 8.674, 20.116], [6.247, 1.686, 23.78], [4.527, 1.528, 16.402], [3.99, 0.013, 14.005], [4.817, 8.674, 22.254], [0.6, 5.179, 18.345], [5.925, 10.429, 21.97], [7.137, 10.319, 18.093], [2.149, 3.426, 23.356], [5.931, 6.925, 21.956], [9.692, 6.733, 18.069], [7.818, 3.74, 15.884], [0.054, 8.028, 16.028], [7.313, 1.948, 19.489], [6.356, 1.1, 13.584], [7.526, 4.278, 17.752], [2.105, 3.269, 17.986], [3.563, 5.344, 13.254], [4.801, 3.523, 18.092], [1.01, 4.406, 13.81], [7.188, 1.956, 16.414], [1.508, 2.49, 15.559], [9.984, 3.344, 18.203], [8.089, 0.49, 14.766], [5.862, 5.308, 18.519], [3.541, 5.009, 15.97], [0.657, 0.474, 11.158], [3.329, 3.125, 16.23], [5.904, 1.492, 18.081], [9.86, 5.2, 20.086], [2.132, 6.548, 15.235], [1.941, 4.671, 12.039], [5.163, 4.312, 13.195], [6.993, 8.505, 11.399]]}, "structure_after_r2SCAN": {"cell_angstrom": [10.5, 10.5, 29.0], "elements": "Si Si Si O Si O Si O O O O Si Si Si Si O O Si O Si Si O O Si O Si O O Si O O Si O Si O Si Si O Si Si Si O O O O O O O O Si O O O O Si O O O O O O O O O O O O O O O O O O Hf Hf O O O O O O O O O Hf O O O O O O O O Hf O O O Hf O Hf O O Hf O Hf Hf Hf O O O Hf O O Hf Hf O O Hf O O Hf Hf O O O Hf Hf O O Hf Hf O Hf O O O O Hf Hf O O Hf O O Zr O O O O O O O O O O O Pm Zr O O Zr Zr O Pm Zr Zr O", "tags": "10111100011101110101110110100110100001000111000001010100100100000101011121111211211122212221211122121122112222222211222211212111121121211212122111111111111111111111111", "positions_angstrom": [[2.987, 7.465, 11.187], [4.583, 10.281, 6.13], [6.016, 7.331, 11.245], [8.97, 10.191, 12.192], [8.603, 8.676, 11.669], [8.313, 3.93, 10.073], [7.96, 3.932, 8.516], [3.571, 0.845, 5.372], [2.392, 4.998, 7.634], [3.221, 3.332, 10.824], [5.972, 6.755, 9.74], [8.21, 6.112, 13.09], [2.43, 1.911, 5.889], [5.092, 1.135, 13.026], [4.708, 2.722, 10.586], [4.864, 1.304, 11.402], [4.439, 0.126, 7.733], [0.99, 3.466, 14.849], [9.932, 1.533, 7.389], [9.398, 3.829, 11.252], [9.635, 0.85, 11.207], [4.528, 7.773, 11.65], [4.771, 2.489, 8.911], [1.691, 10.143, 10.134], [5.77, 3.731, 11.239], [3.667, 1.329, 8.535], [3.052, 6.41, 9.859], [2.744, 3.464, 5.461], [8.448, 7.494, 6.687], [3.222, 8.473, 15.695], [2.825, 0.675, 9.716], [3.612, 7.319, 6.418], [10.013, 2.798, 14.673], [7.721, 10.218, 5.949], [0.664, 5.128, 5.769], [2.115, 6.365, 8.466], [6.062, 6.389, 8.156], [0.358, 4.228, 10.771], [2.249, 4.91, 6.01], [8.604, 1.15, 8.242], [9.87, 1.815, 5.785], [8.621, 5.937, 14.661], [0.81, 9.446, 8.939], [9.575, 8.321, 10.467], [9.361, 3.34, 5.448], [0.924, 1.578, 5.32], [7.606, 2.42, 8.057], [9.434, 7.773, 7.965], [8.337, 8.736, 5.647], [10.423, 8.094, 9.134], [4.711, 6.505, 7.296], [6.142, 9.033, 15.849], [7.852, 10.403, 7.562], [9.384, 2.295, 11.861], [9.651, 4.77, 6.191], [9.295, 4.494, 7.764], [0.716, 6.684, 9.193], [6.132, 10.405, 5.604], [3.072, 6.178, 5.361], [8.89, 4.83, 12.417], [4.128, 8.732, 5.831], [7.008, 7.414, 7.381], [8.808, 6.131, 5.857], [6.715, 4.896, 8.146], [2.352, 7.602, 7.427], [6.846, 4.219, 14.377], [8.712, 0.802, 5.206], [2.418, 8.919, 10.844], [2.51, 1.845, 7.516], [8.933, 0.783, 9.764], [6.658, 6.278, 12.43], [1.892, 6.818, 12.191], [9.402, 1.679, 23.239], [1.745, 8.626, 17.102], [1.366, 1.587, 17.852], [2.739, 8.638, 18.986], [5.227, 8.626, 19.645], [9.372, 3.43, 21.285], [4.504, 2.58, 13.662], [2.621, 6.648, 17.376], [1.718, 8.665, 23.312], [5.381, 6.898, 17.751], [8.827, 8.967, 15.371], [5.267, 10.286, 17.818], [5.527, 5.167, 21.769], [9.406, 8.672, 23.248], [9.369, 10.418, 21.293], [1.029, 4.868, 15.745], [6.646, 3.421, 21.472], [4.156, 1.672, 23.251], [9.375, 6.929, 21.283], [5.254, 1.69, 19.555], [1.402, 6.924, 21.483], [4.029, 3.418, 19.2], [7.986, 5.277, 19.553], [5.272, 5.133, 19.651], [4.158, 8.662, 23.239], [8.116, 6.92, 22.865], [2.713, 1.619, 19.335], [10.782, 5.176, 21.77], [7.995, 8.645, 19.395], [7.953, 7.013, 17.429], [8.111, 3.425, 22.865], [4.123, 6.901, 21.291], [9.232, 7.03, 19.231], [3.842, 10.364, 19.204], [10.782, 8.67, 21.782], [4.117, 10.424, 21.294], [4.118, 3.412, 21.285], [4.156, 5.158, 23.245], [10.783, 1.673, 21.777], [1.716, 1.673, 23.307], [1.713, 5.173, 23.303], [8.114, 10.422, 22.873], [3.874, 6.905, 19.127], [10.762, 10.332, 17.583], [1.394, 3.423, 21.486], [2.867, 10.419, 22.882], [6.967, 8.668, 23.297], [1.396, 10.42, 21.499], [9.323, 10.328, 19.113], [9.239, 3.512, 19.146], [6.961, 5.172, 23.294], [2.767, 5.136, 19.42], [9.403, 5.18, 23.236], [9.46, 7.312, 15.898], [6.588, 8.665, 17.861], [8.89, 7.555, 12.786], [10.514, 1.59, 19.57], [2.866, 6.915, 22.876], [4.48, 10.017, 15.691], [2.788, 0.058, 17.205], [5.526, 1.672, 21.775], [10.475, 8.693, 19.684], [6.964, 1.678, 23.298], [5.074, 1.49, 16.075], [4.245, -0.03, 13.754], [5.534, 8.666, 21.772], [1.364, 5.121, 17.923], [6.642, 10.422, 21.488], [7.835, 10.386, 17.655], [2.866, 3.419, 22.874], [6.648, 6.917, 21.474], [10.575, 6.969, 17.668], [8.404, 3.779, 15.425], [0.823, 7.8, 15.41], [7.96, 2.026, 19.061], [6.649, 0.956, 13.359], [8.31, 4.334, 17.304], [2.798, 3.448, 17.551], [3.807, 5.464, 12.623], [5.466, 3.574, 17.594], [1.555, 4.031, 13.436], [7.692, 2.056, 16.08], [1.966, 2.329, 15.493], [10.713, 3.305, 17.726], [8.313, 0.438, 14.654], [6.629, 5.311, 18.088], [4.246, 4.852, 15.092], [0.691, 0.469, 11.108], [3.949, 3.072, 15.808], [6.515, 1.503, 17.734], [10.57, 5.211, 19.57], [2.611, 6.477, 14.634], [2.105, 4.689, 11.664], [5.323, 4.375, 13.112], [7.039, 8.591, 11.277]]}, "notes_on_the_results": {"known_limit": "Where our DFT code holds a lanthanide's 4f shell in the core, it uses pslibrary's PAW files with an added f projector. That projector was set by agreement with VASP, so a repeat in VASP isn't wholly independent. "}, "run_times": ["melt and quench of 2 cells with the learned potential PET-MAD, 64 runs (167 atoms): 2,367 to 5,759 s each on 4 vCPUs (AMD EPYC, Intel Xeon).", "r²SCAN relaxation in our DFT code, 127 runs (167 atoms): 127 to 958 s each on 16 vCPUs (AMD EPYC, Intel Xeon).", "HSE06 single point in our DFT code, 4 runs (167 atoms): 510 to 1,216 s each on 16 vCPUs (AMD EPYC, Intel Xeon)."]}